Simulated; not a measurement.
{"formula": "SrMgPdSi2", "space_group": "I-4m2", "property": "Bader charges", "method": {"name": "r²SCAN, with Bader's analysis of the density", "program": "our DFT code", "known_error": "In our tests on over 100 crystals, our DFT code's and VASP's mean charges of an element differed by 0.01 e in the median, and by about 0.3 e at most, in perchlorates, where our DFT code's match a calculation with all the electrons."}, "notes": ["A Bader charge is not an oxidation state: in a salt it's usually smaller, and in an alloy it also counts how the atoms share the space.", "Our own script averages the atoms' charges, and gives any maximum of the density on a bond between two like atoms of a non-metal or metalloid to those atoms.", "Electrons between the atoms, as in an electride, count as an atom's unless the density has a maximum there."], "values": {"mean_charges_e": {"Sr": 1.35, "Mg": 1.56, "Pd": -0.94, "Si": -0.99}, "mean_basin_volumes_Å3": {"Sr": 18.0, "Mg": 6.1, "Pd": 24.5, "Si": 25.1}}, "structure": {"cell": {"a": 4.267, "c": 10.861}, "sites": [["Sr", "2a", 0, 0, 0], ["Mg", "2c", 0, 0.5, 0.25], ["Pd", "2d", 0, 0.5, 0.75], ["Si", "4e", 0, 0, 0.3906]], "relaxed_in": "r²SCAN", "starting_structure": "a calculated one from the Open Quantum Materials Database"}, "ground_state": {"method": "r²SCAN", "program": "our DFT code", "energy_above_hull_meV_per_atom": 36, "magnetic_order": "none"}, "run_times": {"this_property": ["Our DFT code, r²SCAN single point with Bader charges (5 atoms, 864 k-points): 15 s on 4 vCPUs (AMD EPYC)."]}}